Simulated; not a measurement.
{"series": "Permittivity and gap: rutile TiO₂ with n times 1 In for Ti and 1 interstitial H, in the lowest arrangement found, stress-free", "what_changes": "the share", "about": "These values are gathered from the members' own records, and the series may have further members that aren't given here. A pair of members is compared in the methods that have both. The methods disagree on it if two put it in opposite orders, each by more than any stated margin, and it's otherwise too close to tell if one is within that margin. Signs are counted likewise. A percentage is null where the mean size is within the margin. Agreement between methods doesn't show that they're right.", "quantities": [{"quantity": "1000 over the mean static permittivity", "methods_and_checks": [{"for": ["n = 0"], "about": "DFT in VASP at 0 K, in small ordered cells, from structures that the learned potential PET-MAD proposed. Each functional has its own relaxations. A ferroelectric cell's permittivity is that of one frozen domain. So a dopant or strain that makes it more polar can lower it here, and yet raise it at room temperature, by bringing the Curie point nearer. No such permittivity has a check against measurements. Of the checks against measurements that bear on such cells, r²SCAN+rVV10 passed 1 and missed 2, as the members' records say. Undoped rutile TiO₂ is much too soft here. Its permittivity in r²SCAN+rVV10 is about 270 along a and 440 along c, against a measured 90 and 167 at room temperature, and 115 and 251 at 4 K (Samara and Peercy). So it probably turns polar too readily with strain or dopants. In PBEsol even the stress-free crystal distorts, by its vibration at (½, ½, ¼), which the real one doesn't."}, {"for": ["n = 1 in 16 formula units, Ti₁₅InHO₃₂", "n = 1 in 8 formula units, Ti₇InHO₁₆", "n = 2 in 8 formula units, Ti₆In₂H₂O₁₆"], "about": "DFT in VASP at 0 K, in small ordered cells, from structures that the learned potential PET-MAD proposed. Each functional has its own relaxations. A ferroelectric cell's permittivity is that of one frozen domain. So a dopant or strain that makes it more polar can lower it here, and yet raise it at room temperature, by bringing the Curie point nearer. No such permittivity has a check against measurements. Of the checks against measurements that bear on such cells, r²SCAN+rVV10 passed 1 and missed 3, as the members' records say. It missed the check of changes with doping and alloying. A doped cell is one arrangement in one shape of cell, either of which can decide the sign of a change. Undoped rutile TiO₂ is much too soft here. Its permittivity in r²SCAN+rVV10 is about 270 along a and 440 along c, against a measured 90 and 167 at room temperature, and 115 and 251 at 4 K (Samara and Peercy). So it probably turns polar too readily with strain or dopants. In PBEsol even the stress-free crystal distorts, by its vibration at (½, ½, ¼), which the real one doesn't."}], "members": [{"member": "n = 0", "note": "Its own record lists a doubt.", "r²SCAN+rVV10": 3.1, "PBEsol": 2.1, "LDA": 4.1}, {"member": "n = 1 in 16 formula units, Ti₁₅InHO₃₂", "note": "By formal charges, its ions' shifts give a polarisation in µC/cm² of 5.7 in r²SCAN+rVV10, 8 in PBEsol and 4.3 in the LDA. Its own record lists a doubt.", "r²SCAN+rVV10": 4.8, "PBEsol": 4.2, "LDA": 5.9}, {"member": "n = 1 in 8 formula units, Ti₇InHO₁₆", "note": "By formal charges, its ions' shifts give a polarisation in µC/cm² of 11.2 in r²SCAN+rVV10, 12.8 in PBEsol and 8.7 in the LDA.", "r²SCAN+rVV10": 12.3, "PBEsol": 11.1, "LDA": 12.5}, {"member": "n = 2 in 8 formula units, Ti₆In₂H₂O₁₆", "note": "As the cell repeats, its added In atoms form endless sheets of sites under 4.7 Å apart. By formal charges, its ions' shifts give a polarisation in µC/cm² of 9.1 in r²SCAN+rVV10, 5.3 in PBEsol and 3.8 in the LDA. The rutile cell ends in another form in r²SCAN+rVV10 than in PBEsol and the LDA, so their values are for different structures, in which some distances differ by about 1.6 Å or more, even at one volume. Its own record lists a doubt.", "r²SCAN+rVV10": 24.0, "PBEsol": 14.1, "LDA": 16.2}], "agreement": {"margin": 0.4, "all methods": {"on_each_member's_sign": {"agree": 4, "disagree": 0}, "on_each_pair's_order": {"agree": 6, "disagree": 0}}, "PBEsol against r²SCAN+rVV10": {"on_each_member's_sign": {"agree": 4, "disagree": 0}, "on_each_pair's_order": {"agree": 6, "disagree": 0}, "mean_difference": -3.18, "mean_absolute_difference_as_percent_of_the_mean_size": 28.7, "mean_absolute_difference_in_changes_between_members_as_percent_of_their_mean_size": 40.0}, "LDA against r²SCAN+rVV10": {"on_each_member's_sign": {"agree": 4, "disagree": 0}, "on_each_pair's_order": {"agree": 6, "disagree": 0}, "mean_difference": -1.38, "mean_absolute_difference_as_percent_of_the_mean_size": 22.9, "mean_absolute_difference_in_changes_between_members_as_percent_of_their_mean_size": 39.2}}}, {"quantity": "the permittivity between fields of ±1 MV/cm along the most polarisable axis", "methods_and_checks": [{"for": ["n = 0"], "about": "DFT in VASP at 0 K, in small ordered cells, from structures that the learned potential PET-MAD proposed. Each functional has its own relaxations. Of the checks against measurements that bear on such cells, r²SCAN+rVV10 passed none and missed 1, as the members' records say."}, {"for": ["n = 1 in 16 formula units, Ti₁₅InHO₃₂", "n = 1 in 8 formula units, Ti₇InHO₁₆", "n = 2 in 8 formula units, Ti₆In₂H₂O₁₆"], "about": "DFT in VASP at 0 K, in small ordered cells, from structures that the learned potential PET-MAD proposed. Each functional has its own relaxations. Of the checks against measurements that bear on such cells, r²SCAN+rVV10 passed none and missed 1, as the members' records say. A doped cell is one arrangement in one shape of cell, either of which can decide the sign of a change."}], "members": [{"member": "n = 0", "note": "Its own record lists a doubt.", "r²SCAN+rVV10": 304.0, "PBEsol": 415.0, "LDA": 272.0}, {"member": "n = 1 in 16 formula units, Ti₁₅InHO₃₂", "note": "Its own record lists a doubt.", "r²SCAN+rVV10": 241.0, "PBEsol": 311.0, "LDA": 213.0}, {"member": "n = 1 in 8 formula units, Ti₇InHO₁₆", "r²SCAN+rVV10": 86.0, "PBEsol": 90.7, "LDA": 80.2}, {"member": "n = 2 in 8 formula units, Ti₆In₂H₂O₁₆", "note": "As the cell repeats, its added In atoms form endless sheets of sites under 4.7 Å apart. The rutile cell ends in another form in r²SCAN+rVV10 than in PBEsol and the LDA, so their values are for different structures, in which some distances differ by about 1.6 Å or more, even at one volume. Its own record lists a doubt.", "r²SCAN+rVV10": 41.9, "PBEsol": 83.8, "LDA": 71.7}], "agreement": {"margin": 8.2, "all methods": {"on_each_member's_sign": {"agree": 4, "disagree": 0}, "on_each_pair's_order": {"agree": 5, "disagree": 0, "too_close_to_tell": 1}}, "PBEsol against r²SCAN+rVV10": {"on_each_member's_sign": {"agree": 4, "disagree": 0}, "on_each_pair's_order": {"agree": 5, "disagree": 0, "too_close_to_tell": 1}, "mean_difference": 56.9, "mean_absolute_difference_as_percent_of_the_mean_size": 33.8, "mean_absolute_difference_in_changes_between_members_as_percent_of_their_mean_size": 36.9}, "LDA against r²SCAN+rVV10": {"on_each_member's_sign": {"agree": 4, "disagree": 0}, "on_each_pair's_order": {"agree": 6, "disagree": 0}, "mean_difference": -9.0, "mean_absolute_difference_as_percent_of_the_mean_size": 14.2, "mean_absolute_difference_in_changes_between_members_as_percent_of_their_mean_size": 22.1}}}, {"quantity": "the gap, in eV", "methods_and_checks": [{"for": ["n = 0"], "about": "DFT in VASP at 0 K, in small ordered cells, from structures that the learned potential PET-MAD proposed. Each functional has its own relaxations, but for the hybrids and any G₀W₀, which are on the r²SCAN+rVV10 structures. Of the checks against measurements that bear on such cells, HSE06 passed 1 and missed none, as the members' records say."}, {"for": ["n = 1 in 16 formula units, Ti₁₅InHO₃₂", "n = 1 in 8 formula units, Ti₇InHO₁₆", "n = 2 in 8 formula units, Ti₆In₂H₂O₁₆"], "about": "DFT in VASP at 0 K, in small ordered cells, from structures that the learned potential PET-MAD proposed. Each functional has its own relaxations, but for the hybrids and any G₀W₀, which are on the r²SCAN+rVV10 structures. Of the checks against measurements that bear on such cells, HSE06 passed 1 and missed none, as the members' records say. A doped cell is one arrangement in one shape of cell, either of which can decide the sign of a change."}], "members": [{"member": "n = 0", "note": "Its own record lists a doubt.", "r²SCAN+rVV10": 2.21, "PBEsol": 1.87, "LDA": 1.84, "HSE06": 3.4, "dielectric-dependent hybrid": 3.0, "G₀W₀": 3.56}, {"member": "n = 1 in 16 formula units, Ti₁₅InHO₃₂", "note": "Its own record lists a doubt.", "r²SCAN+rVV10": 2.32, "PBEsol": 1.98, "LDA": 1.95, "HSE06": 3.51, "dielectric-dependent hybrid": 3.2}, {"member": "n = 1 in 8 formula units, Ti₇InHO₁₆", "r²SCAN+rVV10": 2.54, "PBEsol": 2.17, "LDA": 2.15, "HSE06": 3.73, "dielectric-dependent hybrid": 3.5}, {"member": "n = 2 in 8 formula units, Ti₆In₂H₂O₁₆", "note": "As the cell repeats, its added In atoms form endless sheets of sites under 4.7 Å apart. The rutile cell ends in another form in r²SCAN+rVV10 than in PBEsol and the LDA, so their values are for different structures, in which some distances differ by about 1.6 Å or more, even at one volume. Its own record lists a doubt.", "r²SCAN+rVV10": 2.61, "PBEsol": 2.29, "LDA": 2.36, "HSE06": 3.84, "dielectric-dependent hybrid": 3.75}], "agreement": {"margin": 0.02, "all methods": {"on_each_member's_sign": {"agree": 4, "disagree": 0}, "on_each_pair's_order": {"agree": 6, "disagree": 0}}, "PBEsol against r²SCAN+rVV10": {"on_each_member's_sign": {"agree": 4, "disagree": 0}, "on_each_pair's_order": {"agree": 6, "disagree": 0}, "mean_difference": -0.342, "mean_absolute_difference_as_percent_of_the_mean_size": 14.2, "mean_absolute_difference_in_changes_between_members_as_percent_of_their_mean_size": 10.6}, "LDA against r²SCAN+rVV10": {"on_each_member's_sign": {"agree": 4, "disagree": 0}, "on_each_pair's_order": {"agree": 6, "disagree": 0}, "mean_difference": -0.345, "mean_absolute_difference_as_percent_of_the_mean_size": 14.3, "mean_absolute_difference_in_changes_between_members_as_percent_of_their_mean_size": 29.6}, "HSE06 against r²SCAN+rVV10": {"on_each_member's_sign": {"agree": 4, "disagree": 0}, "on_each_pair's_order": {"agree": 6, "disagree": 0}, "mean_difference": 1.2, "mean_absolute_difference_as_percent_of_the_mean_size": 49.6, "mean_absolute_difference_in_changes_between_members_as_percent_of_their_mean_size": 8.5}, "dielectric-dependent hybrid against r²SCAN+rVV10": {"on_each_member's_sign": {"agree": 4, "disagree": 0}, "on_each_pair's_order": {"agree": 6, "disagree": 0}, "mean_difference": 0.943, "mean_absolute_difference_as_percent_of_the_mean_size": 38.9, "mean_absolute_difference_in_changes_between_members_as_percent_of_their_mean_size": 79.6}}}]}